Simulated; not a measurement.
{"formula": "AgZn3GaS5", "space_group": "P1", "property": "point defect", "of": {"defect": "Zn on Ag's site", "site": ["Ag", "1a", 0, 0, 0]}, "method": {"name": "HSE06 supercell at one k-point, with the atoms held where r²SCAN left them after a search in PBEsol, and corrected for its size", "program": "VASP 6.6.1, with our DFT code for the band gap and the permittivities, and pydefect 0.10.1 for the correction", "known_error": "This sort of defect wasn't checked systematically, but donors' levels deeper than 0.1 eV were 0.3 eV from measured ones on average, and anion vacancies' 0.5 eV."}, "notes": ["Only the nearest neighbours are listed, so longer bonds may be left out.", "The remaining notes are on the crystal's structure and ground state.", "r²SCAN puts Cu's and Ag's filled d levels too high, so such a compound's gap is typically 0.6 to 1.1 eV too narrow, and can close."], "caution": "Some of these results are doubtful; see the notes after them.", "values": {"host_band_gap_eV": 2.85, "stable_charges": [1, 0], "transition_levels": [{"charges": "+1/0", "above_valence_band_eV": 2.82, "below_conduction_band_eV": 0.04, "kind": "shallow donor"}]}, "structure": {"cell": {"a": 6.339, "b": 6.667, "c": 10.193, "alpha": 70.97, "beta": 90, "gamma": 89.96}, "sites": [["Ag", "1a", 0, 0, 0], ["Ag", "1a", 0.4981, 0.1329, 0.4015], ["Zn", "1a", 0.0056, 0.7866, 0.407], ["Zn", "1a", 0.0064, 0.4077, 0.1982], ["Zn", "1a", 0.497, 0.3434, 0.9973], ["Zn", "1a", 0.5087, 0.9243, 0.8072], ["Zn", "1a", 0.512, 0.5241, 0.6027], ["Zn", "1a", 1.0029, 0.596, 0.8029], ["Ga", "1a", 0.0052, 0.1915, 0.6002], ["Ga", "1a", 0.5057, 0.7268, 0.2027], ["S", "1a", 0.1007, 0.1283, 0.4016], ["S", "1a", 0.1356, 0.5154, 0.6051], ["S", "1a", 0.1349, 0.3567, 1.0011], ["S", "1a", 0.1393, 0.9303, 0.784], ["S", "1a", 0.1457, 0.7206, 0.2161], ["S", "1a", 0.6025, 0.9985, 0.0085], ["S", "1a", 0.6338, 0.6, 0.7976], ["S", "1a", 0.6369, 0.7737, 0.4], ["S", "1a", 0.6377, 0.4181, 0.1877], ["S", "1a", 0.6456, 0.1926, 0.6179]], "relaxed_in": "r²SCAN", "starting_structure": "a calculated one from the Materials Project"}, "ground_state": {"method": "r²SCAN", "program": "our DFT code", "energy_above_hull_meV_per_atom": 13, "magnetic_order": "none"}, "notes_on_the_results": {"notes": ["Charges from +1 to −1 were calculated, in a supercell of 80 atoms whose images lie 12.0 Å apart. There, at one mean-value k-point, away from Γ, VASP relaxed ten defect structures with PBEsol, and then, with r²SCAN, the best at each charge that the defect held. A relaxation stops, often at its first step in the second functional, once it is predicted to gain under 4 meV more in the first or 8 meV in the second, and that gain is counted. One that runs out of steps may have up to 50 meV left. The size correction (after Kumagai and Oba) uses a static permittivity of 8.5 to 8.9 by axis. Of two sites it is on the one that is lowest at a charge of +1, by 0.13 eV in PBEsol. Its other charges were started only there, and on another site its levels may differ.", "VASP then ran HSE06 on four of the defect's structures and on the perfect cell, with the atoms held. Those are the states that were stable in r²SCAN or might become so, and the hybrid hasn't tested any other charge. The valence-band top is the perfect cell's highest level, moved by r²SCAN's step from its k-point to the true top, and the gap of 2.9 eV is HSE06's by our DFT code.", "As the Fermi level rises through the gap, the defect's charge goes from +1 to 0. (+1/0) is shallow: no deeper state of its electron was found, and a hydrogen-like model with a calculated band mass of 0.2 free-electron masses binds it by roughly 0.037 eV. No negative state was found to be stable in the gap (though the crossing (+1/−1) lies only 0.30 eV inside the conduction band).", "Counting from the valence-band top, the study from r²SCAN's energies, in the same gap, has (+1/0) shallow, about 0.037 eV from the conduction-band bottom by a hydrogen-like model.", "At a charge of +1, it has 4 S at 2.33 to 2.39 Å, where Ag had 4 S at 2.52 to 2.55 Å.", "At a charge of −1 the extra electrons spread widely from each of the search's usual starting structures that settled in PBEsol, whose conduction band lies too low. So three distorted starting structures were relaxed again at a k-point where that band lies 0.37 eV higher. The lowest structure that kept those electrons localised was relaxed in r²SCAN at the usual k-point, and kept them there too.", "A shallow level's depth isn't the hybrid's own, since the model takes its mass and permittivity from the study in r²SCAN. HSE06 often makes so wide a gap too narrow, by a few tenths of an eV or, in the widest, by over 2 eV, so levels may lie further from one edge or both than is given, and one just inside the true gap may be missed."]}, "run_times": {"this_property": ["Our DFT code, r²SCAN single point (20 atoms, 24 k-points): 15 s on 4 vCPUs (AMD EPYC 9R45).", "Our DFT code, HSE06 single point (20 atoms, 24 k-points): 3.4 min on 16 vCPUs (AMD EPYC).", "Our DFT code, r²SCAN single point with band energies (20 atoms, 75 k-points, bands at 4 k-points): 51 s on 4 vCPUs (AMD EPYC 9R45).", "Our DFT code, r²SCAN DFPT Γ-point phonons, permittivity and Born charges with their ground state (20 atoms, 36 k-points, further k-points of its own for the field's response): 3.8 min on 16 vCPUs (AMD EPYC).", "pydefect, finite-size charge corrections, 15 runs: 2 to 3 s each on 4 vCPUs, summing to 36 s.", "Its runs, timed or not, include those on the perfect crystal, and the semilocal search for the defect's structures."]}}